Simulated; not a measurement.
{"material": "amorphous As₃₉Se₅₅S₆", "family": "selector and phase-change alloys", "design": {"base": "Se", "second": "As", "second_percent": 39, "third": "S", "third_percent": 6, "fourth": null, "fourth_percent": 0}, "nominal_atomic_percent": {"As": 39.0, "S": 6.0, "Se": 55.0}, "method": "One cell of this glass, which learned potentials quenched from the melt and DFT then relaxed. One cell's values scatter about the glass's. The melts were cooled under a load, which was chosen to bring six trial glasses near their measured densities. So fast a quench leaves more disorder than a real glass has, and the composition may really crystallise or unmix. VASP then calculated the cells in r²SCAN+rVV10 at one k-point, without spin. A cell counts as relaxed if no force is over 0.15 eV/Å. A learned potential proposes how the ions follow a strain or a field, and directions in which it slides are pinned. That can leave one cell's modulus a fifth too high. The moduli are Voigt's averages, an upper bound. Neighbours are counted within 0.4 Å of the sum of their covalent radii but not across four-membered rings, and their means are over the atoms. The mean bond length averages each kind of bond's median. The formation energy is from the elements' crystals and molecules, whose runs had their own cutoff and k-meshes, with no correction. The electrons' responses are plain r²SCAN's. The spectrum is of independent electrons on a finer mesh, with the empty bands raised by HSE06's shift. Tauc's line is fitted where α is 100,000 to 400,000 per cm. The index is at 1550 nm, from that spectrum alone. The index leaves out the defects' absorption, below the Tauc gap or under 0.25 eV in r²SCAN. A nearly gapless cell's index can be a fifth from the others'.", "check_against_measurements": {"summary": "Against measurements on chalcogenide films and glasses, this method's mean error, and its root-mean-square error in a change, were: density 3% low and 4% (32 cases, and 1 with no value); Young's modulus 14% low and 20% (32 cases); index 7% high and 11% (18 cases); dielectric constant κ 4% high and 24% (8 cases, and 2 with no value); Tauc gap 22% low and 29% (27 cases). Over amorphous materials of all sorts, they were 1% high and 2% for 50 bond lengths, and 1% high and 13% for 53 coordination numbers. Between like materials the Tauc gap did no better than predicting no change. There were too few cases to judge dielectric constant κ. No formation energy or thermal conductivity was compared.", "properties": {"density": {"bar": "met", "least_change_taken_as_resolved": "10%"}, "Young's modulus": {"bar": "missed, with an error in a change of 20%, against a bar of 13% and 44% for predicting no change", "least_change_taken_as_resolved": "22%"}, "refractive index": {"bar": "missed, with an error in a change of 11%, against a bar of 3.5% and 22% for predicting no change", "least_change_taken_as_resolved": "13%"}, "mean bond length": {"bar": "missed, with an error in a change of 2.7% among films, against a bar of 2% and 22% for predicting no change", "least_change_taken_as_resolved": "4%"}, "mean coordination number": {"bar": "missed, with an error in a change of 13% (15% among films), against a bar of 10% and 69% for predicting no change", "least_change_taken_as_resolved": "17%"}}, "failed": {"Tauc gap, between like materials": "an error in a change of 29%, against a bar of 9% and 24% for predicting no change"}}, "atoms_in_the_cell": {"As": 40, "S": 6, "Se": 56}, "density_g_per_cm3": 4.251, "youngs_modulus_gpa": 14.929, "mean_coordination": 2.431, "mean_bond_length_angstrom": 2.41, "formation_energy_ev_per_atom": -0.041, "bulk_modulus_gpa": 12.763, "shear_modulus_gpa": 5.72, "failures": [], "structure_from_the_learned_potential": {"cubic_cell_side_angstrom": 14.348, "positions_angstrom": {"As": [[13.817, 13.746, 9.792], [10.291, 10.816, 8.217], [11.96, 4.146, 9.555], [10.601, 1.717, 3.6], [5.493, 9.107, 7.745], [0.347, 5.129, 3.057], [6.195, 10.435, 1.238], [14.238, 1.481, 7.108], [6.647, 13.296, 13.23], [11.917, 8.398, 10.363], [2.76, 14.285, 1.378], [11.92, 9.287, 1.586], [14.037, 14.087, 13.651], [4.575, 14.229, 4.566], [3.14, 7.662, 13.448], [9.067, 5.333, 8.581], [14.068, 8.514, 4.356], [10.948, 9.646, 13.614], [5.147, 3.077, 9.554], [5.458, 4.359, 5.129], [7.705, 7.607, 10.194], [6.77, 5.385, 0.532], [8.081, 11.502, 4.792], [0.551, 3.258, 12.538], [8.914, 1.879, 12.441], [3.433, 10.962, 13.325], [7.287, 2.351, 3.149], [12.95, 6.969, 5.975], [3.073, 3.398, 0.565], [6.89, 0.108, 9.241], [11.288, 12.82, 1.739], [2.809, 10.248, 5.318], [12.579, 3.781, 0.734], [1.713, 2.085, 5.487], [10.501, 9.296, 4.799], [7.997, 7.601, 0.468], [5.614, 3.042, 12.348], [0.527, 6.502, 11.553], [11.546, 13.437, 5.979], [6.555, 7.55, 3.524]], "S": [[2.359, 7.769, 11.292], [10.995, 4.693, 7.561], [8.328, 9.319, 5.445], [9.071, 7.591, 8.362], [4.527, 11.897, 0.749], [1.49, 4.741, 14.027]], "Se": [[6.906, 14.242, 6.801], [5.432, 12.366, 11.489], [4.961, 9.146, 12.829], [10.928, 1.396, 5.954], [4.618, 0.765, 9.834], [9.78, 9.763, 2.529], [2.029, 4.334, 6.509], [0.641, 12.949, 11.745], [13.632, 4.783, 5.225], [13.811, 7.163, 9.497], [1.955, 9.391, 0.241], [12.711, 4.294, 12.724], [13.949, 13.571, 6.313], [8.525, 6.519, 2.582], [5.421, 5.384, 12.82], [3.668, 10.157, 8.898], [7.414, 2.502, 9.065], [7.36, 10.002, 10.394], [5.048, 1.548, 2.825], [5.527, 7.202, 9.256], [10.61, 13.193, 8.205], [12.309, 0.791, 11.09], [10.79, 6.926, 4.847], [5.064, 6.358, 1.962], [12.974, 11.261, 2.454], [9.56, 10.752, 10.533], [7.035, 11.874, 6.931], [11.883, 12.897, 13.745], [6.049, 11.474, 3.508], [4.171, 8.314, 5.848], [7.104, 2.18, 14.031], [3.636, 1.067, 6.437], [7.236, 2.784, 5.54], [10.112, 5.144, 10.753], [3.566, 1.963, 13.019], [1.001, 12.721, 0.781], [8.631, 0.345, 3.168], [12.431, 0.387, 2.676], [10.117, 7.296, 13.736], [8.651, 13.92, 11.902], [3.263, 11.711, 7.199], [0.711, 9.575, 6.255], [1.415, 1.95, 1.526], [7.956, 11.471, 14.33], [1.148, 0.988, 9.095], [1.239, 4.379, 10.55], [12.528, 10.159, 8.817], [4.272, 4.402, 7.304], [1.502, 7.154, 3.468], [6.853, 6.241, 5.568], [2.456, 13.533, 3.643], [11.147, 1.843, 9.366], [12.853, 5.953, 1.732], [10.424, 1.499, 14.276], [10.183, 3.701, 0.8], [12.978, 9.151, 12.444]]}}, "structure_relaxed_by_dft": {"cubic_cell_side_angstrom": 14.379, "positions_angstrom": {"As": [[13.935, 13.891, 10.053], [10.285, 10.797, 8.341], [12.001, 4.064, 9.744], [11.032, 1.75, 3.643], [5.504, 8.982, 7.596], [14.348, 4.979, 2.98], [6.063, 10.167, 0.786], [14.172, 1.782, 7.35], [6.895, 13.176, 13.162], [12.126, 8.478, 10.469], [3.074, 0.112, 1.605], [11.816, 9.332, 1.67], [0.028, 14.141, 13.807], [5.503, 14.01, 4.22], [3.152, 7.806, 13.845], [9.067, 5.015, 8.573], [14.115, 8.383, 4.245], [11.018, 9.761, 13.663], [3.916, 2.395, 8.734], [5.604, 4.365, 4.682], [7.538, 7.286, 10.131], [6.736, 5.403, 0.237], [8.062, 11.789, 5.476], [0.626, 3.456, 12.572], [8.718, 1.827, 11.9], [3.03, 11.197, 13.915], [7.651, 2.292, 2.881], [12.86, 7.001, 5.929], [3.077, 3.553, 0.679], [6.36, 0.261, 10.038], [11.614, 12.912, 1.825], [2.782, 10.14, 5.117], [12.402, 3.857, 0.503], [1.673, 2.09, 5.723], [10.427, 9.522, 4.821], [8.031, 7.601, 0.176], [5.002, 3.207, 11.864], [0.642, 6.751, 11.784], [11.733, 13.47, 6.153], [6.8, 7.578, 3.327]], "S": [[2.337, 8.266, 11.76], [11.091, 4.576, 7.677], [8.291, 9.527, 5.573], [8.913, 7.286, 8.335], [4.686, 11.991, 0.87], [1.332, 4.808, 14.307]], "Se": [[6.756, 14.202, 7.705], [5.725, 12.329, 11.287], [4.927, 9.345, 13.099], [11.056, 1.38, 6.023], [3.978, 0.44, 10.209], [9.699, 10.051, 2.554], [2.126, 4.495, 6.023], [0.916, 13.047, 11.867], [13.283, 4.774, 5.142], [14.122, 7.367, 9.656], [2.047, 9.464, 0.892], [12.789, 4.546, 12.58], [14.09, 13.841, 6.684], [8.729, 6.602, 2.25], [5.152, 5.494, 12.755], [3.699, 10.151, 8.635], [6.315, 2.579, 8.705], [7.333, 9.702, 10.439], [5.915, 0.78, 2.099], [5.286, 7.197, 9.263], [10.569, 13.219, 8.265], [12.176, 0.584, 11.356], [10.667, 7.14, 4.871], [5.198, 6.495, 1.802], [13.107, 11.172, 2.551], [9.497, 10.546, 10.632], [7.048, 11.79, 7.639], [12.322, 12.923, 13.878], [6.214, 11.709, 3.879], [4.251, 8.304, 5.546], [6.708, 2.174, 13.209], [3.573, 1.082, 6.711], [7.146, 2.557, 5.231], [10.034, 4.961, 10.83], [3.328, 2.017, 13.223], [1.342, 12.797, 1.026], [9.139, 0.404, 3.036], [12.847, 0.313, 2.864], [10.181, 7.444, 13.466], [8.995, 13.76, 12.048], [3.35, 11.674, 6.897], [0.782, 9.292, 6.196], [1.643, 2.013, 1.911], [7.959, 11.173, 14.094], [0.848, 1.494, 9.522], [1.651, 4.737, 10.821], [12.567, 10.349, 9.02], [4.334, 4.625, 6.737], [1.392, 6.835, 3.37], [7.061, 6.164, 5.301], [3.141, 13.622, 3.847], [11.285, 1.721, 9.501], [12.578, 5.955, 1.662], [9.925, 1.632, 13.969], [10.022, 3.826, 0.522], [13.099, 9.229, 12.602]]}}, "run_times": ["melt and quench on a learned NEP in LAMMPS, and an anneal on PET-MAD-S 1.6, 6 runs (98 to 102 atoms): 740 to 1,460 s each on 4 vCPUs (AMD EPYC, Intel Xeon).", "r²SCAN+rVV10 relaxation in VASP, 6 runs (98 to 102 atoms): 590 to 2,590 s each on 16 vCPUs (AMD EPYC, Intel Xeon).", "r²SCAN response to a field in VASP, 4 runs (98 to 102 atoms): 1,636 to 4,001 s each on 16 vCPUs (AMD EPYC).", "r²SCAN+rVV10 force constants in VASP, 4 runs (98 to 102 atoms): 665 to 765 s each on 16 vCPUs (AMD EPYC).", "r²SCAN+rVV10 elastic constants in VASP, 6 runs (98 to 102 atoms): 695 to 1,268 s each on 16 vCPUs (AMD EPYC, Intel Xeon).", "HSE06 levels in VASP, 4 runs (98 to 102 atoms): 170 to 254 s each on 16 vCPUs (AMD EPYC, Intel Xeon).", "r²SCAN optical spectrum in VASP, 4 runs (98 to 102 atoms): 418 to 776 s each on 16 vCPUs (AMD EPYC, Intel Xeon)."]}